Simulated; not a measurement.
{"material": "amorphous SiO₂/largely crystalline HfO₂ with an oxide layer of 75% Sn and 25% W", "family": "dipole layers between amorphous silica and largely crystalline hafnia", "design": {"dopant": "Sn", "codopant": "W", "share": 25}, "added_cations_1e14_per_cm2": {"Sn": 5.44, "W": 1.81}, "method": "Learned potentials made this structure. NEP89 quenched the two films, and PET-MAD relaxed them, and then, with every mass set to 25 u, melted the middle of the stack at 5000 K, held it at 3200 K for 4.5 ps, cooled it to 1400 K in 9 ps and then to 100 K, and relaxed it. r²SCAN at 500 eV (PAW, Γ point, dipole correction) then relaxed it for up to 12 steps, towards 0.12 eV/Å. Atoms tagged 0 stayed where the potentials put them, and those tagged 2 moved as one body. The undoped stacks' and crystalline oxides' values were calculated beforehand in the DFT code, with the same PAW files. A threshold shift is the vacuum step of a blank, which is the same stack with a layer of HfO₂, less this stack's.", "check_against_measurements": "This method missed its check: for six elements, differences between mean shifts were 0.32 V off, where 0.25 was allowed and predicting no change gives 0.44. That supports a large change's direction, and not its size. The other quantities are unchecked. No measured shift was compared for Sn. No measured shift was compared for W.", "limits": "There is no silicon channel, gate metal or fixed charge, and the layer was put at the interface by hand. The potentials have no explicit long-range electrostatics. PET-MAD's energies favour large dipoles more than r²SCAN's do, so it probably exaggerates differences between layers. The slab's free faces can set its gap. The melt's height is fixed by an assumed volume for each oxide, which the added thickness mostly repeats.", "note": "This is one small glass. Its step scatters from glass to glass by 0.6 to 1.2 V, depending on the layer, so only the mean of many is a prediction. A state's shares are as the DFT code divides it among the atoms, and another division would give other shares.", "zero_of_the_shifts": "The blank only adds HfO₂ to HfO₂, which should shift nothing, yet its vacuum step lies 0.26 ± 0.05 V from that of the stack with no layer, for an unknown cause. So the zero of these shifts is unsure by about that much, and those from the blank were mostly more negative than the measured ones. This layer's mean shift is negative from the blank and positive from the stack with no layer, so the calculation doesn't show which way it moves a threshold.", "threshold_shift_of_all_cells_V": {"mean": -0.111, "standard_error": 0.076, "cells": 116, "mean_from_the_stack_with_no_layer": 0.153}, "r2SCAN": {"vacuum_step_hafnia_less_silica_eV": -1.462, "slab_gap_eV": 3.012, "highest_filled_state_shares": {"O": 0.95, "Si": 0.0, "Hf": 0.04, "W": 0.0, "Sn": 0.01}, "lowest_empty_state_shares": {"O": 0.44, "Si": 0.0, "Hf": 0.08, "W": 0.42, "Sn": 0.06}, "threshold_shift_V": -0.444, "largest_force_left_eV_per_angstrom": 0.088, "dopants": {"Sn": {"effective_coordination_number": 4.98, "oxygen_bond_angstrom": 2.027, "share_of_its_oxygens_on_Si": 0.38, "share_of_its_oxygens_on_Hf": 0.58}, "W": {"effective_coordination_number": 4.57, "oxygen_bond_angstrom": 1.829, "share_of_its_oxygens_on_Si": 0.2, "share_of_its_oxygens_on_Hf": 0.6}}, "Si_O_Si_bridges": 41, "oxygens_on_one_Si": 14, "O_O_bonds": 0}, "structure_from_the_learned_potentials": {"cell_angstrom": [10.5, 10.5, 30.0], "elements": "O O O O O Si O Si O O O O Si O Si O Si O Si O O O O Si O Si Si Si O Si O O O Si O Si Si O Si Si O O Si O O Si O Si O O O O O O O Si Si O O O O Si O O O O O O Si O O Si O Hf O O O O Hf Hf O O Hf O O Hf O O Hf O Hf O O O O O Hf O Hf O O O O O O O Hf O O O Hf Hf Hf O O Hf O Hf Hf O O O Hf Hf Hf O O O O O O Hf Hf Hf O O Hf O O O O O O Hf O O W O Sn O O Sn W O O O Sn O O O O O O O O O Sn Sn Sn O", "tags": "00010111010101100110000000010110111000000010110111001100010111111011110112222121121122112121222212112222122121122112121222111122211211121111121211111111111111111111111111", "positions_angstrom": [[1.98, 3.914, 8.125], [7.871, 2.614, 8.243], [5.545, 5.747, 6.747], [4.997, 7.946, 10.489], [4.013, 0.08, 6.167], [1.43, 1.185, 12.378], [3.577, 5.503, 10.049], [10.369, 5.472, 14.177], [9.98, 6.447, 5.365], [7.193, 5.331, 12.798], [4.756, 4.007, 8.514], [7.56, 0.199, 12.462], [0.583, 4.335, 8.854], [7.036, 9.597, 10.094], [3.629, 8.297, 11.253], [0.914, 9.46, 9.104], [7.845, 2.907, 6.628], [9.609, 4.05, 13.853], [2.033, 10.484, 9.692], [8.814, 4.104, 6.107], [8.344, 1.584, 5.792], [6.611, 7.559, 8.424], [1.002, 4.284, 5.711], [5.262, 9.753, 6.783], [1.362, 9.98, 6.591], [8.335, 0.04, 6.315], [10.143, 5.045, 6.206], [9.866, 2.515, 14.314], [5.351, 8.254, 6.159], [4.91, 3.529, 15.387], [8.568, 1.643, 14.734], [2.798, 0.661, 8.418], [10.374, 6.457, 12.878], [8.176, 10.3, 11.035], [1.571, 10.183, 13.092], [9.176, 7.733, 6.004], [5.084, 4.227, 6.945], [10.095, 8.07, 7.3], [2.203, 3.553, 6.537], [0.196, 9.522, 7.656], [6.27, 3.27, 6.377], [4.989, 9.603, 8.37], [3.643, 3.333, 12.512], [9.394, 0.018, 7.57], [8.752, 1.104, 10.255], [4.756, 4.414, 10.036], [2.123, 1.965, 6.232], [2.317, 5.602, 11.035], [6.248, 7.478, 16.191], [6.142, 5.094, 10.404], [6.756, 10.362, 6.654], [8.835, 9.25, 5.386], [2.444, 7.192, 11.441], [4.035, 8.765, 12.8], [10.26, 2.956, 9.027], [2.582, 0.539, 6.819], [6.294, 7.138, 6.877], [3.062, 9.625, 10.57], [7.734, 7.048, 6.196], [4.534, 6.362, 14.302], [8.274, 3.654, 10.735], [7.527, 5.038, 11.21], [8.389, 6.322, 10.72], [2.64, 4.605, 12.282], [1.36, 1.013, 10.768], [10.331, 5.324, 7.808], [4.456, 3.214, 11.103], [0.976, 5.131, 10.237], [8.766, 2.58, 9.602], [4.665, 3.446, 13.768], [3.7, 4.014, 6.129], [5.926, 8.692, 9.368], [6.666, 8.158, 19.03], [1.827, 7.314, 23.107], [5.325, 0.631, 24.635], [0.077, 0.944, 22.809], [5.324, 3.438, 24.573], [5.328, 5.076, 20.97], [8.828, 2.064, 23.102], [7.076, 2.454, 20.185], [9.039, 7.604, 17.935], [1.825, 0.631, 24.63], [4.149, 3.734, 20.44], [5.385, 3.267, 18.86], [5.328, 8.691, 24.581], [5.328, 7.315, 23.112], [7.685, 4.397, 19.667], [1.587, 10.152, 20.449], [3.578, 9.98, 24.206], [1.82, 7.47, 20.931], [0.079, 9.982, 24.205], [3.644, 4.2, 16.103], [3.576, 0.945, 22.815], [8.827, 5.878, 24.632], [5.322, 5.877, 24.635], [7.081, 8.723, 22.63], [0.094, 0.946, 20.11], [0.077, 6.197, 22.813], [9.711, 9.365, 17.201], [5.594, 7.608, 21.121], [1.825, 5.878, 24.628], [3.576, 6.198, 22.812], [1.823, 3.438, 24.568], [7.076, 6.199, 22.82], [0.239, 2.547, 15.714], [3.57, 3.468, 22.618], [0.074, 4.727, 24.197], [0.944, 8.274, 18.514], [0.076, 8.718, 22.627], [0.136, 5.902, 19.458], [0.604, 4.103, 20.488], [3.573, 4.728, 24.199], [5.326, 2.063, 23.106], [9.557, 6.245, 15.361], [5.298, 2.2, 21.093], [7.078, 9.981, 24.211], [6.962, 0.611, 19.518], [1.826, 2.063, 23.099], [6.788, 9.435, 20.589], [1.83, 8.689, 24.576], [8.826, 3.439, 24.571], [0.072, 3.469, 22.614], [2.212, 6.684, 18.824], [6.44, 6.32, 14.406], [10.39, 8.093, 20.294], [8.619, 7.229, 20.964], [7.075, 3.472, 22.62], [7.077, 0.949, 22.821], [8.828, 8.69, 24.584], [3.83, 7.885, 19.213], [10.414, 0.67, 18.056], [7.075, 4.728, 24.204], [6.831, 6.232, 20.284], [3.299, 9.161, 20.657], [8.958, 2.023, 20.978], [8.832, 0.632, 24.632], [6.301, 0.623, 16.999], [4.966, 10.114, 20.703], [8.029, 10.199, 17.267], [9.345, 9.787, 20.214], [1.619, 2.353, 20.944], [3.586, 8.721, 22.625], [2.438, 4.805, 19.899], [8.828, 7.317, 23.112], [6.019, 5.972, 18.356], [1.448, 5.844, 17.126], [2.808, 9.259, 14.079], [1.393, 5.128, 14.518], [8.055, 10.168, 14.295], [6.381, 10.331, 15.233], [7.611, 2.292, 17.769], [6.796, 4.214, 17.688], [5.331, 7.776, 17.691], [2.763, 1.998, 12.765], [7.582, 7.99, 13.638], [3.731, 6.884, 17.123], [9.59, 2.415, 17.297], [5.373, 2.224, 16.17], [9.68, 9.454, 15.234], [6.246, 4.584, 15.678], [0.003, 2.982, 19.032], [2.155, 7.871, 14.97], [3.516, 10.308, 15.2], [9.353, 9.196, 11.336], [5.064, 9.554, 17.538], [8.837, 4.386, 17.18], [2.876, 5.923, 15.494], [8.887, 7.493, 12.195], [9.966, 6.001, 17.323], [0.12, 1.806, 13.04]]}, "structure_after_r2SCAN": {"cell_angstrom": [10.5, 10.5, 30.0], "elements": "O O O O O Si O Si O O O O Si O Si O Si O Si O O O O Si O Si Si Si O Si O O O Si O Si Si O Si Si O O Si O O Si O Si O O O O O O O Si Si O O O O Si O O O O O O Si O O Si O Hf O O O O Hf Hf O O Hf O O Hf O O Hf O Hf O O O O O Hf O Hf O O O O O O O Hf O O O Hf Hf Hf O O Hf O Hf Hf O O O Hf Hf Hf O O O O O O Hf Hf Hf O O Hf O O O O O O Hf O O W O Sn O O Sn W O O O Sn O O O O O O O O O Sn Sn Sn O", "tags": "00010111010101100110000000010110111000000010110111001100010111111011110112222121121122112121222212112222122121122112121222111122211211121111121211111111111111111111111111", "positions_angstrom": [[1.98, 3.914, 8.125], [7.871, 2.614, 8.243], [5.545, 5.747, 6.747], [4.998, 7.967, 10.51], [4.013, 0.08, 6.167], [1.394, 1.219, 12.305], [3.575, 5.531, 10.027], [10.323, 5.555, 14.038], [9.98, 6.447, 5.365], [7.204, 5.372, 12.706], [4.756, 4.007, 8.514], [7.648, 0.337, 12.468], [0.583, 4.335, 8.854], [7.008, 9.617, 10.136], [3.627, 8.32, 11.269], [0.914, 9.46, 9.104], [7.845, 2.907, 6.628], [9.543, 4.133, 13.752], [2.029, 10.486, 9.679], [8.814, 4.104, 6.107], [8.344, 1.584, 5.792], [6.611, 7.559, 8.424], [1.002, 4.284, 5.711], [5.262, 9.753, 6.783], [1.362, 9.98, 6.591], [8.335, 0.04, 6.315], [10.143, 5.045, 6.206], [9.943, 2.638, 14.23], [5.351, 8.254, 6.159], [4.924, 3.534, 15.234], [8.729, 1.713, 14.872], [2.798, 0.661, 8.418], [10.33, 6.53, 12.742], [8.171, 10.358, 11.024], [1.464, 10.218, 13.012], [9.176, 7.733, 6.004], [5.084, 4.227, 6.945], [10.095, 8.07, 7.3], [2.203, 3.553, 6.537], [0.196, 9.522, 7.656], [6.27, 3.27, 6.377], [4.989, 9.603, 8.37], [3.656, 3.29, 12.424], [9.394, 0.018, 7.57], [8.736, 1.138, 10.225], [4.753, 4.441, 10.015], [2.123, 1.965, 6.232], [2.322, 5.612, 11.022], [6.177, 7.522, 15.972], [6.133, 5.135, 10.358], [6.756, 10.362, 6.654], [8.835, 9.25, 5.386], [2.461, 7.194, 11.464], [4.003, 8.844, 12.808], [10.26, 2.956, 9.027], [2.582, 0.539, 6.819], [6.294, 7.138, 6.877], [3.046, 9.634, 10.571], [7.734, 7.048, 6.196], [4.449, 6.336, 14.087], [8.285, 3.704, 10.692], [7.534, 5.089, 11.129], [8.364, 6.387, 10.622], [2.668, 4.573, 12.226], [1.343, 1.052, 10.701], [10.331, 5.324, 7.808], [4.462, 3.193, 11.019], [0.976, 5.138, 10.231], [8.766, 2.607, 9.588], [4.729, 3.377, 13.627], [3.7, 4.014, 6.129], [5.926, 8.698, 9.373], [6.631, 8.146, 18.794], [1.758, 7.26, 22.84], [5.255, 0.578, 24.368], [0.007, 0.891, 22.541], [5.254, 3.385, 24.306], [5.258, 5.061, 20.724], [8.758, 2.01, 22.835], [7.032, 2.415, 19.909], [9.056, 7.591, 17.856], [1.755, 0.578, 24.363], [4.109, 3.706, 20.186], [5.363, 3.263, 18.619], [5.259, 8.638, 24.314], [5.258, 7.262, 22.844], [7.648, 4.38, 19.452], [1.526, 10.132, 20.187], [3.508, 9.926, 23.939], [1.76, 7.442, 20.66], [0.009, 9.928, 23.937], [3.61, 4.165, 15.886], [3.507, 0.892, 22.548], [8.758, 5.825, 24.365], [5.253, 5.824, 24.368], [7.011, 8.67, 22.363], [0.049, 0.923, 19.825], [0.007, 6.144, 22.546], [9.724, 9.332, 17.015], [5.545, 7.579, 20.859], [1.756, 5.824, 24.361], [3.507, 6.145, 22.545], [1.754, 3.385, 24.3], [7.007, 6.146, 22.552], [0.386, 2.739, 15.57], [3.501, 3.414, 22.35], [0.005, 4.674, 23.93], [0.952, 8.24, 18.239], [0.007, 8.665, 22.36], [0.092, 5.86, 19.231], [0.556, 4.061, 20.232], [3.503, 4.674, 23.932], [5.256, 2.01, 22.839], [9.561, 6.357, 15.234], [5.256, 2.174, 20.824], [7.009, 9.928, 23.944], [6.78, 0.554, 19.186], [1.756, 2.01, 22.832], [6.691, 9.405, 20.361], [1.76, 8.636, 24.309], [8.756, 3.386, 24.304], [0.002, 3.416, 22.347], [2.196, 6.644, 18.593], [6.351, 6.37, 14.234], [10.31, 8.04, 19.993], [8.559, 7.191, 20.714], [7.005, 3.419, 22.353], [7.007, 0.895, 22.554], [8.759, 8.637, 24.317], [3.806, 7.857, 18.991], [10.417, 0.654, 17.766], [7.005, 4.675, 23.936], [6.789, 6.198, 20.043], [3.225, 9.138, 20.408], [8.874, 1.922, 20.705], [8.762, 0.579, 24.365], [6.291, 0.634, 16.936], [4.892, 10.085, 20.537], [8.031, 10.175, 16.985], [9.302, 9.753, 19.859], [1.545, 2.311, 20.682], [3.516, 8.668, 22.358], [2.391, 4.76, 19.652], [8.758, 7.264, 22.845], [6.01, 5.962, 18.107], [1.416, 5.774, 16.931], [2.704, 9.318, 14.023], [1.344, 5.165, 14.306], [8.036, 10.206, 14.29], [6.314, 10.435, 15.096], [7.64, 2.282, 17.663], [6.778, 4.191, 17.461], [5.272, 7.775, 17.496], [2.76, 1.971, 12.703], [7.515, 8.051, 13.513], [3.691, 6.835, 16.916], [9.566, 2.382, 16.996], [5.458, 2.296, 16.084], [9.72, 9.449, 15.037], [6.217, 4.638, 15.491], [-0.079, 2.957, 18.782], [2.08, 7.891, 14.861], [3.353, 10.369, 15.18], [9.354, 9.257, 11.278], [5.004, 9.547, 17.34], [8.786, 4.374, 16.924], [2.831, 5.891, 15.304], [8.838, 7.563, 12.095], [9.935, 5.97, 17.162], [0.096, 1.912, 12.924]]}, "run_times": ["melt and quench of 2 cells with the learned potential PET-MAD, 64 runs (170 atoms): 2,104 to 5,144 s each on 4 vCPUs (AMD EPYC, Intel Xeon).", "r²SCAN relaxation, 128 runs (170 atoms): 124 to 938 s each on 16 vCPUs (AMD EPYC, Intel Xeon).", "HSE06 single point, 3 runs (170 atoms): 432 to 1,078 s each on 16 vCPUs (AMD EPYC, Intel Xeon)."]}